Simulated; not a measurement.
{"series": "Ir(cyclo[CCH2CH2CHCHCH2CH2CH])(MeCp)* → Ir(MeCp)* + cyclo[CCH2CH2CHCHCH2CH2CH]* (MeCp is methylcyclopentadienyl, C6H7), on the clean faces of conductors", "what_changes": "the face", "about": "These values are gathered from the members' own records, and the series may have further members that aren't given here. A pair of members is compared in the methods that have both. The methods disagree on it if two put it in opposite orders, each by more than any stated margin, and it's otherwise too close to tell if one is within that margin. Signs are counted likewise. A percentage is null where the mean size is within the margin. Agreement between methods doesn't show that they're right.", "quantities": [{"quantity": "the reaction's energy, in eV", "methods_and_checks": ["Plane-wave PAW DFT. rev-vdW-DF2 made the structures and vibrations, from starts that learned potentials proposed, and r²SCAN+rVV10, optB88-vdW and RPBE are single points on those structures. optB88-vdW is close kin to rev-vdW-DF2, so their agreement shows little, and RPBE has no dispersion, so it binds large fragments too weakly. A star marks what is adsorbed. Each fragment is alone in its cell on a clean face, where a film that grows is crowded and rough. Energies are electronic, with no zero-point energy unless they say so. Against 9 binding energies of H, O and small molecules on Ru, Rh and Ir, derived from measurements, the mean absolute error was 0.33 eV (29% of the mean size) in rev-vdW-DF2, 0.49 (43%) in r²SCAN+rVV10, 0.33 (29%) in optB88-vdW and 0.29 (25%) in RPBE. In rev-vdW-DF2, all of them were too strong. RPBE's error is mostly that of NH₃ and two alkanes, which it binds too weakly or not at all. In rev-vdW-DF2, 7 differences between them of over 0.2 eV (0.61 on average) were 25% off, and 100% had the right sign. So rev-vdW-DF2 missed our pass mark (0.2 eV and 25%, with differences under 50% off and 85% right in sign). Trends between faces are barely tested. No measured case had a halogen, a precursor or a large ligand, or was on Mo or a compound. In all 26 whole reactions that were checked against tabulated enthalpies (of metal halides, carbonyls and RuO₄), all four methods put the way from the gaseous precursor to the film too far uphill, by a mean 1.6 to 1.9 eV a molecule (47% to 57% of the mean size). Their spread doesn't show this error, and how it's shared among the steps is unknown."], "members": [{"member": "Ir(100)", "note": "Ir(cyclo[CCH2CH2CHCHCH2CH2CH])(MeCp)* has a ring that lies on the slab, and holds its Ir by only one carbon, so it's well on the way to splitting.", "rev-vdW-DF2": -0.31, "r²SCAN+rVV10": -0.45, "optB88-vdW": -0.34, "RPBE": -0.82}, {"member": "Ir(111)", "note": "Ir(cyclo[CCH2CH2CHCHCH2CH2CH])(MeCp)* has a ring that lies on the slab, and holds its Ir by only one carbon, so it's well on the way to splitting.", "rev-vdW-DF2": 0.08, "r²SCAN+rVV10": 0.06, "optB88-vdW": 0.09, "RPBE": -0.41}, {"member": "Ir(211)", "note": "Ir(cyclo[CCH2CH2CHCHCH2CH2CH])(MeCp)* has a ring that lies on the slab, and holds its Ir by only one carbon, so it's well on the way to splitting.", "rev-vdW-DF2": -0.39, "r²SCAN+rVV10": -0.48, "optB88-vdW": -0.41, "RPBE": -0.9}], "agreement": {"margin": 0.05, "all methods but RPBE": {"on_each_member's_sign": {"agree": 3, "disagree": 0}, "on_each_pair's_order": {"agree": 2, "disagree": 0, "too_close_to_tell": 1}}, "all methods": {"on_each_member's_sign": {"agree": 2, "disagree": 1}, "on_each_pair's_order": {"agree": 2, "disagree": 0, "too_close_to_tell": 1}}, "r²SCAN+rVV10 against rev-vdW-DF2": {"on_each_member's_sign": {"agree": 3, "disagree": 0}, "on_each_pair's_order": {"agree": 2, "disagree": 0, "too_close_to_tell": 1}, "mean_difference": -0.0833, "mean_absolute_difference_as_percent_of_the_mean_size": 32.1, "mean_absolute_difference_in_changes_between_members_as_percent_of_their_mean_size": 25.5}, "optB88-vdW against rev-vdW-DF2": {"on_each_member's_sign": {"agree": 3, "disagree": 0}, "on_each_pair's_order": {"agree": 3, "disagree": 0}, "mean_difference": -0.0133, "mean_absolute_difference_as_percent_of_the_mean_size": 7.7, "mean_absolute_difference_in_changes_between_members_as_percent_of_their_mean_size": 8.5}, "RPBE against rev-vdW-DF2": {"on_each_member's_sign": {"agree": 2, "disagree": 1}, "on_each_pair's_order": {"agree": 3, "disagree": 0}, "mean_difference": -0.503, "mean_absolute_difference_as_percent_of_the_mean_size": 193.6, "mean_absolute_difference_in_changes_between_members_as_percent_of_their_mean_size": 4.3}}}, {"quantity": "the barrier, as the rise from the reactants to the highest of them, the top and the products, in eV", "methods_and_checks": ["Plane-wave PAW DFT. rev-vdW-DF2 made the structures and vibrations, from starts that learned potentials proposed, and r²SCAN+rVV10, optB88-vdW and RPBE are single points on those structures. optB88-vdW is close kin to rev-vdW-DF2, so their agreement shows little, and RPBE has no dispersion, so it binds large fragments too weakly. A star marks what is adsorbed. Each fragment is alone in its cell on a clean face, where a film that grows is crowded and rough. Energies are electronic, with no zero-point energy unless they say so. Against 15 barriers of small molecules on Ru, Rh, Ir and NiAl, derived from measurements (three are those of functionals that match molecular beams, one of them RPBE), the mean absolute error was 0.41 eV (46% of the mean size) in rev-vdW-DF2, 0.50 (55%) in r²SCAN+rVV10, 0.35 (39%) in optB88-vdW and 0.16 (18%) in RPBE. On average rev-vdW-DF2 put the 7 from the gas 0.56 eV (77%) too low, the 5 splittings on the surface 0.29 eV (31%) too low and the 3 recombinations 0.28 eV (22%) too high. In rev-vdW-DF2, 29 differences between them of over 0.2 eV (0.87 on average) were 58% off, and 86% had the right sign. So rev-vdW-DF2 missed our pass mark (0.2 eV and 25%, with differences under 50% off and 85% right in sign). RPBE met it. Trends between faces are barely tested. No measured case had a halogen, a precursor or a large ligand, or was on Mo or a silicide. In all 26 whole reactions that were checked against tabulated enthalpies (of metal halides, carbonyls and RuO₄), all four methods put the way from the gaseous precursor to the film too far uphill, by a mean 1.6 to 1.9 eV a molecule (47% to 57% of the mean size). Their spread doesn't show this error, and how it's shared among the steps is unknown."], "members": [{"member": "Ir(100)", "note": "On the lowest proposed path DFT found no saddle, and its products relaxed straight back to the reactants. The path may rise further, so the barrier is a lower bound for it. Ir(cyclo[CCH2CH2CHCHCH2CH2CH])(MeCp)* has a ring that lies on the slab, and holds its Ir by only one carbon, so it's well on the way to splitting. ", "rev-vdW-DF2": 1.09, "r²SCAN+rVV10": 1.08, "optB88-vdW": 0.99, "RPBE": 0.98}, {"member": "Ir(111)", "note": "On the lowest proposed path DFT couldn't converge this step's saddle, so the barrier is only an estimate, which may be too high or too low. Ir(cyclo[CCH2CH2CHCHCH2CH2CH])(MeCp)* has a ring that lies on the slab, and holds its Ir by only one carbon, so it's well on the way to splitting.", "rev-vdW-DF2": 1.78, "r²SCAN+rVV10": 1.84, "optB88-vdW": 1.72, "RPBE": 1.53}, {"member": "Ir(211)", "note": "Ir(cyclo[CCH2CH2CHCHCH2CH2CH])(MeCp)* has a ring that lies on the slab, and holds its Ir by only one carbon, so it's well on the way to splitting.", "rev-vdW-DF2": 0.05, "r²SCAN+rVV10": 0.05, "optB88-vdW": 0.05, "RPBE": 0.04}], "agreement": {"margin": 0.05, "all methods but RPBE": {"on_each_member's_sign": {"agree": 2, "disagree": 0, "too_close_to_tell": 1}, "on_each_pair's_order": {"agree": 3, "disagree": 0}}, "all methods": {"on_each_member's_sign": {"agree": 2, "disagree": 0, "too_close_to_tell": 1}, "on_each_pair's_order": {"agree": 3, "disagree": 0}}, "r²SCAN+rVV10 against rev-vdW-DF2": {"on_each_member's_sign": {"agree": 2, "disagree": 0, "too_close_to_tell": 1}, "on_each_pair's_order": {"agree": 3, "disagree": 0}, "mean_difference": 0.0167, "mean_absolute_difference_as_percent_of_the_mean_size": 2.4, "mean_absolute_difference_in_changes_between_members_as_percent_of_their_mean_size": 4.0}, "optB88-vdW against rev-vdW-DF2": {"on_each_member's_sign": {"agree": 2, "disagree": 0, "too_close_to_tell": 1}, "on_each_pair's_order": {"agree": 3, "disagree": 0}, "mean_difference": -0.0533, "mean_absolute_difference_as_percent_of_the_mean_size": 5.5, "mean_absolute_difference_in_changes_between_members_as_percent_of_their_mean_size": 5.8}, "RPBE against rev-vdW-DF2": {"on_each_member's_sign": {"agree": 2, "disagree": 0, "too_close_to_tell": 1}, "on_each_pair's_order": {"agree": 3, "disagree": 0}, "mean_difference": -0.123, "mean_absolute_difference_as_percent_of_the_mean_size": 12.7, "mean_absolute_difference_in_changes_between_members_as_percent_of_their_mean_size": 13.9}}}]}